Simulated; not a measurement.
{"film": "Mo", "face": "Mo(110)", "precursor": "Mo(N(CH3)2)4", "co_reactants": ["H2O2"], "about": "A calculated cycle of thermal atomic layer deposition (ALD), in growth on one face of the film itself, so it says nothing of nucleation on another material. Its values are calculated, and use a measurement only where they say so. The precursor and the process may never have been tried, and volatility wasn't calculated. * marks an adsorbed species, (g) a gas and (s) a solid. Formulas show which atoms are joined, and no multiple bonds.", "caveat": "In rev-vdW-DF2's tests of this slab with Cl, CO and an adatom, a finer k-mesh than the energies' moved an energy of adsorption by up to 0.03 eV (1.5%), a wider cell (where the site was the same) by 0.02 eV (0.8%), and more held layers by 0.02 eV (0.9%), where the percentages are of those energies' mean size.", "series": ["Thermal ALD on Mo(110) with H2O2, in which the metal's precursor changes", "Thermal ALD on Mo(110) from Mo(N(CH3)2)4, in which the co-reactant changes", "Thermal ALD from Mo(N(CH3)2)4 and H2O2, in which the film or its face changes"], "conditions": "Mo(N(CH3)2)4 at 10 Pa for 2 s, then H2O2 at 100 Pa for 10 s, each followed by 5 s in vacuum.", "method": {"slab": "The slab was cut from the crystal at rev-vdW-DF2's lattice (a = 3.149 Å), and is 6.7 Å thick, with its lowest 50% of atoms held.", "dft": "Plane-wave PAW DFT in our DFT code. Each adsorbed fragment and each step was calculated alone on a slab about 11 to 14 Å wide. Learned potentials proposed poses and paths, and rev-vdW-DF2 gave the structures and the adsorbates' harmonic vibrations. r²SCAN+rVV10, optB88-vdW and RPBE are single points on those. optB88-vdW is close kin to rev-vdW-DF2, so their agreement shows little. RPBE has no dispersion, and can leave a molecule unbound on those structures, which acts as a false barrier to its landing, so its kinetics means little for bulky precursors.", "network": "The steps were listed by rule: the loss of each ligand, the scissions of small fragments, chosen transfers of H and of ligands, and the ways to volatile products. A step outside that list may be faster. A metal complex or silane that any of our cycles doses is taken only in the pose in which it lands, even where a step makes it on the face. Some have a form that is lower by 0.2 to about 2 eV, so such a step can be far too slow. A larger ligand breaks down only by the one or two routes that a rough search with the learned potential PET-MAD found easiest, and takes H in one order. That choice matters: for one Ru precursor, adding other cycles' carbon fragments cut the growth 7 to 600 times, and the precursor's own deposition thousands of times.", "rates": "Harmonic transition-state theory, on the adsorbates' own modes less a saddle's lowest, with those under 50 cm⁻¹ raised to that, and ideal gases with their full entropy. There's no tunnelling, and equivalent paths count once. Diffusion and a molecule's landing in its adsorbed state are assumed to have no barrier. An atom joins or leaves a solid, with no barrier, as a bare adatom. On a flat face a lone one usually lies well above the solid, so the last ligand may leave more easily at a real step or island. A metal atom can also do so with one of the face's O, as at a kink, and in a further run with one halogen. Either can give etching, which may or may not be real. Where DFT's layers of a compound film's own elements, or of Al or Zn, gather into islands, atoms also pass straight between those and the solids, which can speed etching as well as growth, though a step's values are a lone adatom's. Other atoms first have to leave theirs.", "simulation": "Our own mean-field rate equations, with 15 sites a nm² and nothing fitted to measurements, ran from the clean face for up to 100 cycles. Residues can go on building up for thousands, so even a growth that isn't marked as still changing may later fall, or stop. By-products never return, one with a metal, Si or B but no C or H leaves no faster than its vapour pressure in that functional allows (where it isn't also a reactant, and the calculated solids and 100 Pa of O2 can make it up; RPBE's is often many powers of ten above the others', and can give false etching), and the face keeps its structure. In a cycle, residues stay on top and block the face, and a solid that their chemical potentials favour is only noted. The precursor was also run by itself, on the steps that all its cycles on this face share, and once more with its metal's carbides, nitrides, oxides and phosphides free to grow and one atomic layer of the film within reach. Any carbon of its own can also become graphite, with no barrier, in a third such run, and in no other. In those three its own O, and its N except on a nitride, are crowded as its other fragments are. No other solid has a surface of its own, so the model can miss the growth of an oxide that ends a real window. The cycles ended sooner only where they repeated exactly, or were very slow to integrate. Any others are marked as still changing if their deposit varied by over 5% plus 0.005 atoms a nm² in the last 30, unless they swing. A swing's mean can depend on the time steps. Bare foreign adatoms that are under 1e-20 a site name no solid, unless the face also holds islands of them, or bare carbon chains.", "crowding": "A fragment's binding weakens as in DFT's layers of it, or of one with the same two or more atoms other than H, and steeply beyond the densest, which a small cell can make too sharp for a large ligand. Any other, and NH3, is raised by the layer's spreading pressure times its van der Waals footprint, and if it's volatile by at most its binding. Any attraction in DFT's layers is left out, unless single atoms gather into islands. A gas with a calculated vapour pressure counts as volatile above 1e-4 Pa, a sharp switch that can itself start or stop the growth. Only this cycle's own layers lend their curves, so another cycle on this face may crowd the same fragment differently. A molecule that may lie on top of the layer takes almost no room, so one that evaporates slowly can pile up past a layer. A metal complex's saddle is raised as its reactants are, and any other by the mean of its two sides. There are no hydrogen bonds between unlike species, so NH3 and H2O are hindered too much. In 5678 of our rev-vdW-DF2 calculations of a fragment or a saddle in a layer of another, made after this rule was chosen, the mean rise was 0.52 eV, and 0.80 eV by this rule, whose mean error was 0.50 eV (77% of the rises' mean size). 40% of those layers were of O, CO, Cl or F, and 75% on pure metals. A full layer can jam, since a step's products need their whole size in it, which can give a false lack of growth. Growth can be very sensitive to those sizes: making one residue 7% smaller cut one cycle's a hundredfold, and giving fragments that differ only in H their own sizes, in place of one, moved some onsets by over 200 K, in several functionals alike. The model also assumes that H crowds only H, that bare metal atoms crowd only each other, that a co-reactant's own O, N, halogen, Si, B, Al or Zn species crowd only each other (but for O beside a halide or oxide precursor), and that all the rest crowd each other. In DFT's layers those groups do crowd each other. The assumption stands in for a real layer's defects and for reactions on top of it, so the groups' amounts can add up to more than a real face holds. One further run has a single group. Where a layer was calculated in two cells, and its lone fragment binds more strongly in the wider one than in the narrower, that gain is left out, as is any smaller repulsion."}, "checks_against_measurements": ["This model missed our pass mark against published processes (70% of each outcome right, and temperatures within 50 K, better than guessing their median and 75% in order). So did an earlier version, whose cases guided its changes. It ran at its own doses, on flat faces, and is fitted to no case, but wasn't built blind to any. Growth counted, self-limited or not, at any temperature that the paper tried, unless one foreign solid stayed favoured. The figures are rev-vdW-DF2's. Its new cases are too few for a pass. Of 6 processes that grew the metal, it grew it in 3, but all of those are just old cases with one more dose. In 6 that grew an oxide or a nitride, it grew no metal, but nothing else either. For 7 precursors, its temperatures of decomposition were a mean 219 K from the published ones (42% of the absolute temperature; +162 K with its sign), or 120 K (23%; +40 K) if their carbon can become graphite, against 85 K for guessing their median. Many of the published ones are only upper bounds, and one is disputed. On the old cases, which are no test of the changes, it grew the metal in 19 of the 24 that did (RPBE in 4, and rev-vdW-DF2 in 2 if every adsorbate crowds every other), and wrongly in 3 of the 11 that didn't. It was off by 78 K (16%; +58 K) in 18 lowest reported temperatures of growth, against 47 K for guessing, and by 267 K (50%; +255 K) in 8 of decomposition, or 126 K (24%; +37 K) with graphite, against 86 K. Temperatures outside 50 to 650 °C count as those ends, and without graphite 9 of the 15 precursors didn't decompose below 650 °C. Most of the processes that grew the metal burn the ligands of Ru, Rh or Ir, and none confirms the model's growth from a chloride, or of a silicide or an aluminide.", "Against the tabulated enthalpies of 26 whole reactions of 12 precursors (halides, carbonyls and RuO₄), for each molecule of precursor, the mean absolute error was 1.57 eV (47% of the mean size) in rev-vdW-DF2, 1.59 (47%) in r²SCAN+rVV10, 1.94 (57%) in optB88-vdW and 1.76 (52%) in RPBE. Every one was too far uphill in every method, so the methods' spread doesn't show this error. VASP repeated three of them in all but RPBE, and was a further 0.05 to 0.36 eV uphill (2% to 13% of the error). In rev-vdW-DF2, 93 differences between them of over 0.3 eV (5.1 on average) were 15% off, and 95% had the right sign. So rev-vdW-DF2 missed our pass mark (0.5 eV and 15%). For 3 that burn two precursors' ligands, the mean absolute error was 5.53 eV (8.9% of the mean size) in rev-vdW-DF2, 4.46 (7.1%) in r²SCAN+rVV10, 5.67 (9.1%) in optB88-vdW and 4.88 (7.8%) in RPBE. So rev-vdW-DF2 missed our pass mark (the same).", "Against 15 barriers of small molecules on Ru, Rh, Ir and NiAl, derived from measurements (three are those of functionals that match molecular beams, one of them RPBE), the mean absolute error was 0.41 eV (46% of the mean size) in rev-vdW-DF2, 0.50 (55%) in r²SCAN+rVV10, 0.35 (39%) in optB88-vdW and 0.16 (18%) in RPBE. On average rev-vdW-DF2 put the 7 from the gas 0.56 eV (77%) too low, the 5 splittings on the surface 0.29 eV (31%) too low and the 3 recombinations 0.28 eV (22%) too high. In rev-vdW-DF2, 29 differences between them of over 0.2 eV (0.87 on average) were 58% off, and 86% had the right sign. So rev-vdW-DF2 missed our pass mark (0.2 eV and 25%, with differences under 50% off and 85% right in sign). RPBE met it. Trends between faces are barely tested. No measured case had a halogen, a precursor or a large ligand, or was on Mo or a silicide.", "Against 9 binding energies of H, O and small molecules on Ru, Rh and Ir, derived from measurements, the mean absolute error was 0.33 eV (29% of the mean size) in rev-vdW-DF2, 0.49 (43%) in r²SCAN+rVV10, 0.33 (29%) in optB88-vdW and 0.29 (25%) in RPBE. In rev-vdW-DF2, all of them were too strong. RPBE's error is mostly that of NH₃ and two alkanes, which it binds too weakly or not at all. In rev-vdW-DF2, 7 differences between them of over 0.2 eV (0.61 on average) were 25% off, and 100% had the right sign. So rev-vdW-DF2 missed our pass mark (0.2 eV and 25%, with differences under 50% off and 85% right in sign). Trends between faces are barely tested. No measured case had a halogen, a precursor or a large ligand, or was on Mo or a compound."], "this_network": {"fragments": 72, "steps": {"with a saddle": 132, "with no saddle on their lowest proposed path": 3, "with an estimated top": 6, "dropped, since a fragment of theirs falls apart by itself": 3}, "layers": 17}, "how_steps_are_given": "Each functional's list is the reaction energy and the barrier (electronic, in eV), and log10 of the rate constant per second at 200, 300 and 400 °C. All are for the bare face, and count from reactants that lie apart, so crowding changes them. A rate is the constant times each reactant's coverage, and a landing's is for one site at its dose's pressure. The bonds and the prefactor are rev-vdW-DF2's, and the prefactor goes with the electronic barrier at 300 °C. The lists of fastest steps rank only scissions, chosen transfers and desorption, and not additions or most other reverse steps, which may be faster.", "cycle": {"simulation": "rev-vdW-DF2's at 525 °C", "outcome": "self-limited growth", "its last cycle's balance for each Mo atom, to two figures, without traces but with side reactions, which an endless supply of gas can make huge": "Mo(N(CH3)2)4(g) + 33000 H2O2(g) → Mo(s) + 3.7 CO2(g) + 4.2 CO(g) + 32000 H2(g) + 2 N2(g) + 32000 O2(g) + 1600 H2O(g)", "route": "One closed route along that cycle's net flows, for one unit of Mo. Others run beside it, so its net reaction needn't be the balance.", "net": {"reaction": "Mo(N(CH3)2)4(g) + 4 H2O2(g) → Mo(s) + 8 CO(g) + 16 H2(g) + 2 N2(g)", "electronic energy, and free energy at 200, 300 and 400 °C with each gas at 1 bar, in eV": {"rev-vdW-DF2": [2.42, -14.54, -17.31, -20.09], "r²SCAN+rVV10": [3.78, -13.18, -15.94, -18.73], "optB88-vdW": [1.73, -15.23, -17.99, -20.78], "RPBE": [0.07, -16.89, -19.66, -22.45]}, "agreement": "The functionals agree on the sign at 300 °C, where they differ by up to 3.72 eV, or 21% of its mean size.", "by_other_methods": {"about": "Enthalpy at 298 K, partly from measurement. The gases and the solid's free atoms are in each method, in Gaussians, with rev-vdW-DF2's vibrations. The atoms condense by their elements' measured enthalpies of sublimation (CRC Handbook, 2000), and a compound forms from its elements in rev-vdW-DF2. It has no spin–orbit coupling, whose lowering of a heavy atom would put deposition further downhill. No rate or simulation uses it. Against the tabulated enthalpies of 12 reductions of gaseous halides and oxides by H₂, the mean absolute error was 0.46 eV (20% of the mean size) in ωB97M-V, 0.55 (23%) in ωB97M(2) and 0.35 (15%) in CCSD(T). So ωB97M-V missed our pass mark (0.5 eV and 15%). On the 26 reactions by which the slabs' methods were checked, the mean absolute error was 0.72 eV (21% of the mean size) in ωB97M-V, 0.85 (25%) in ωB97M(2) and 0.32 (9.4%) in CCSD(T). On the 3 that burn ligands, the mean absolute error was 1.68 eV (2.7% of the mean size) in ωB97M-V, 1.68 (2.7%) in ωB97M(2) and 0.32 (2.1%) in CCSD(T) (on the 1 that gave a value). No scored case had Rh or Ir.", "enthalpy_at_25_°C_eV": {"CCSD(T)": -5.0, "ωB97M-V": -4.13, "ωB97M(2)": -4.42}}}, "doses": [{"dose": "Mo(N(CH3)2)4", "sum": "Mo(N(CH3)2)4(g) + 8 O* → Mo(s) + 8 CO(g) + 12 H2(g) + 2 N2(g)", "steps": [{"step": "Mo(N(CH3)2)4(g) → Mo(N(CH3)2)4*", "rev-vdW-DF2": [-4.01, 0.0, 3.7, 3.6, 3.6], "r²SCAN+rVV10": [-4.4, 0.0, 3.7, 3.6, 3.6], "optB88-vdW": [-3.98, 0.0, 3.7, 3.6, 3.6], "RPBE": [-0.48, 0.0, -0.5, -1.3, -1.8]}, {"step": "Mo(N(CH3)2)4* → Mo(N(CH3)2)3* + N(CH3)2*", "rev-vdW-DF2": [-1.55, 0.05, 12.4, 12.5, 12.6], "r²SCAN+rVV10": [-1.57, 0.05, 12.4, 12.5, 12.5], "optB88-vdW": [-1.57, 0.04, 12.5, 12.6, 12.6], "RPBE": [-2.1, 0.0, 13.0, 13.1, 13.1], "bonds_at_the_saddle": "Mo–N 2.77 Å", "log10_prefactor": 12.9}, {"step": "Mo(N(CH3)2)3* → Mo(N(CH3)2)2* + N(CH3)2*", "rev-vdW-DF2": [-0.82, 0.54, 7.4, 8.4, 9.0], "r²SCAN+rVV10": [-0.87, 0.54, 7.3, 8.3, 9.0], "optB88-vdW": [-0.78, 0.54, 7.3, 8.3, 9.0], "RPBE": [-0.64, 0.5, 7.8, 8.7, 9.3], "bonds_at_the_saddle": "Mo–N 2.90 Å", "log10_prefactor": 13.1}, {"step": "Mo(N(CH3)2)2* → Mo(CH3NCH2)(N(CH3)2)* + H*", "rev-vdW-DF2": [-0.77, 0.82, 5.5, 6.7, 7.5], "r²SCAN+rVV10": [-0.88, 0.84, 5.3, 6.5, 7.4], "optB88-vdW": [-0.64, 0.95, 4.1, 5.6, 6.6], "RPBE": [-0.55, 1.03, 3.3, 4.9, 6.0], "bonds_at_the_saddle": "C–H 1.37 Å", "log10_prefactor": 13.9}, {"step": "Mo(CH3NCH2)(N(CH3)2)* → Mo(N(CH3)2)* + CH3NCH2*", "rev-vdW-DF2": [0.54, 0.98, 2.6, 4.5, 5.8], "r²SCAN+rVV10": [0.56, 1.04, 2.1, 4.0, 5.3], "optB88-vdW": [0.53, 0.95, 2.9, 4.7, 6.0], "RPBE": [0.47, 0.94, 3.2, 4.9, 6.1], "bonds_at_the_saddle": "Mo–N 2.92 Å", "log10_prefactor": 13.1}, {"step": "Mo(N(CH3)2)* → Mo* + N(CH3)2*", "rev-vdW-DF2": [-0.13, 0.48, 7.9, 8.7, 9.4], "r²SCAN+rVV10": [-0.15, 0.46, 8.1, 9.0, 9.5], "optB88-vdW": [-0.12, 0.48, 7.9, 8.7, 9.3], "RPBE": [-0.07, 0.55, 7.1, 8.1, 8.8], "bonds_at_the_saddle": "Mo–N 2.54 Å", "log10_prefactor": 13.0}, {"step": "N(CH3)2* → CH3NCH2* + H*", "times": "3", "rev-vdW-DF2": [-0.8, 0.67, 7.1, 8.1, 8.8], "r²SCAN+rVV10": [-0.91, 0.65, 7.3, 8.3, 8.9], "optB88-vdW": [-0.7, 0.78, 5.9, 7.1, 8.0], "RPBE": [-0.68, 0.76, 6.1, 7.3, 8.1], "bonds_at_the_saddle": "C–H 1.40 Å", "log10_prefactor": 14.0}, {"step": "CH3NCH2* → CH3NCH* + H*", "times": "4", "rev-vdW-DF2": [-0.65, 0.35, 10.7, 11.2, 11.5], "r²SCAN+rVV10": [-0.75, 0.35, 10.7, 11.2, 11.5], "optB88-vdW": [-0.62, 0.38, 10.4, 10.9, 11.3], "RPBE": [-0.59, 0.38, 10.4, 10.9, 11.3], "bonds_at_the_saddle": "C–H 1.55 Å", "log10_prefactor": 14.3}, {"step": "CH3NCH* → CH3N* + CH*", "times": "4", "rev-vdW-DF2": [-1.0, 0.79, 5.2, 6.6, 7.6], "r²SCAN+rVV10": [-1.09, 0.85, 4.6, 6.1, 7.2], "optB88-vdW": [-1.04, 0.75, 5.6, 7.0, 7.9], "RPBE": [-1.05, 0.79, 5.2, 6.6, 7.6], "bonds_at_the_saddle": "C–N 1.96 Å", "log10_prefactor": 13.5}, {"step": "CH3N* → CH2N* + H*", "times": "4", "rev-vdW-DF2": [-0.17, 0.48, 8.4, 9.0, 9.5], "r²SCAN+rVV10": [-0.22, 0.47, 8.4, 9.0, 9.5], "optB88-vdW": [-0.12, 0.54, 7.6, 8.4, 9.0], "RPBE": [-0.05, 0.58, 7.2, 8.1, 8.7], "bonds_at_the_saddle": "C–H 1.56 Å", "log10_prefactor": 13.2}, {"step": "CH2N* → HCN* + H*", "times": "4", "rev-vdW-DF2": [-0.71, 0.38, 10.4, 10.9, 11.2], "r²SCAN+rVV10": [-0.86, 0.31, 11.2, 11.5, 11.8], "optB88-vdW": [-0.62, 0.48, 9.3, 10.0, 10.5], "RPBE": [-0.59, 0.49, 9.3, 9.9, 10.4], "bonds_at_the_saddle": "C–H 1.35 Å", "log10_prefactor": 14.2}, {"step": "HCN* → CN* + H*", "times": "4", "rev-vdW-DF2": [-0.12, 1.12, 2.9, 4.8, 6.1], "r²SCAN+rVV10": [-0.18, 1.14, 2.7, 4.6, 5.9], "optB88-vdW": [-0.11, 1.14, 2.7, 4.6, 5.9], "RPBE": [-0.08, 1.16, 2.5, 4.4, 5.8], "bonds_at_the_saddle": "C–H 1.65 Å", "log10_prefactor": 14.6}, {"step": "CN* → C* + N*", "times": "4", "rev-vdW-DF2": [-0.51, 1.45, -1.8, 0.8, 2.7], "r²SCAN+rVV10": [-0.58, 1.51, -2.5, 0.3, 2.2], "optB88-vdW": [-0.52, 1.43, -1.6, 1.0, 2.8], "RPBE": [-0.43, 1.41, -1.4, 1.2, 3.0], "bonds_at_the_saddle": "C–N 1.88 Å", "log10_prefactor": 13.6}, {"step": "CH* → C* + H*", "times": "4", "rev-vdW-DF2": [-0.01, 1.11, 2.3, 4.2, 5.5], "r²SCAN+rVV10": [-0.03, 1.18, 1.5, 3.5, 4.9], "optB88-vdW": [0.04, 1.17, 1.6, 3.6, 5.0], "RPBE": [0.16, 1.24, 0.9, 3.0, 4.5], "bonds_at_the_saddle": "C–H 1.53 Å", "log10_prefactor": 13.9}, {"step": "C* + O* → CO*", "times": "8", "rev-vdW-DF2": [1.73, 2.56, -13.8, -9.0, -5.7], "r²SCAN+rVV10": [1.88, 2.79, -16.1, -11.0, -7.4], "optB88-vdW": [1.71, 2.54, -13.5, -8.8, -5.5], "RPBE": [1.4, 2.42, -12.3, -7.8, -4.7], "bonds_at_the_saddle": "C–O 1.88 Å", "log10_prefactor": 13.5}, {"step": "CO* → CO(g)", "times": "8", "rev-vdW-DF2": [1.97, 1.97, -4.7, -1.1, 1.4], "r²SCAN+rVV10": [2.17, 2.17, -6.7, -2.8, -0.1], "optB88-vdW": [1.91, 1.91, -4.0, -0.5, 1.8], "RPBE": [1.45, 1.45, 0.9, 3.5, 5.3], "log10_prefactor": 16.2}, {"step": "2 N* → N2*", "times": "2", "rev-vdW-DF2": [1.97, 2.59, -13.7, -8.9, -5.6], "r²SCAN+rVV10": [2.1, 2.78, -15.8, -10.7, -7.0], "optB88-vdW": [2.07, 2.63, -14.1, -9.3, -5.8], "RPBE": [2.01, 2.6, -13.8, -9.0, -5.6], "bonds_at_the_saddle": "N–N 1.82 Å", "log10_prefactor": 13.8}, {"step": "N2* → N2(g)", "times": "2", "rev-vdW-DF2": [1.61, 1.61, -0.6, 2.4, 4.4], "r²SCAN+rVV10": [1.8, 1.8, -2.6, 0.7, 3.0], "optB88-vdW": [1.5, 1.5, 0.6, 3.3, 5.2], "RPBE": [0.78, 0.78, 8.3, 9.7, 10.6], "log10_prefactor": 16.5}, {"step": "2 H* → H2*, with no saddle by assumption", "times": "12", "note": "Many starts of H2* fell apart as they relaxed on the learned potential PET-MAD, so the simulation lets it split and rejoin with no saddle, beside any path that has one. DFT didn't test that.", "reaction_energy_eV": {"rev-vdW-DF2": 1.01, "r²SCAN+rVV10": 1.13, "optB88-vdW": 0.99, "RPBE": 0.95}}, {"step": "H2* → H2(g)", "times": "12", "rev-vdW-DF2": [0.4, 0.4, 10.5, 11.1, 11.6], "r²SCAN+rVV10": [0.49, 0.49, 9.5, 10.3, 10.9], "optB88-vdW": [0.35, 0.35, 11.0, 11.6, 11.9], "RPBE": [0.21, 0.21, 12.6, 12.8, 13.0], "log10_prefactor": 14.7}, {"step": "Mo* → Mo(s)", "reaction_energy_eV": {"rev-vdW-DF2": -1.12, "r²SCAN+rVV10": -1.18, "optB88-vdW": -1.03, "RPBE": -0.99}}]}, {"dose": "H2O2", "sum": "4 H2O2(g) → 4 H2(g) + 8 O*", "steps": [{"step": "H2O2(g) → 2 OH*", "times": "4", "note": "No minimum was found for H2O2*, whose pieces stand for it.", "rev-vdW-DF2": [-6.26, 0.0, 5.1, 5.1, 5.1], "r²SCAN+rVV10": [-6.75, 0.0, 5.1, 5.1, 5.1], "optB88-vdW": [-6.33, 0.0, 5.1, 5.1, 5.1], "RPBE": [-5.25, 0.0, 5.1, 5.1, 5.1]}, {"step": "OH* → H* + O*", "times": "8", "rev-vdW-DF2": [-1.12, 0.65, 8.0, 8.9, 9.6], "r²SCAN+rVV10": [-1.17, 0.69, 7.6, 8.6, 9.3], "optB88-vdW": [-1.12, 0.7, 7.4, 8.5, 9.2], "RPBE": [-1.11, 0.64, 8.1, 9.0, 9.7], "bonds_at_the_saddle": "O–H 1.16 Å", "log10_prefactor": 14.6}, {"step": "2 H* → H2*, with no saddle by assumption", "times": "4", "values": "as above"}, {"step": "H2* → H2(g)", "times": "4", "values": "as above"}]}]}, "competing_reactions": {"fastest_steps_of_each_reactant_and_ligand": {"Mo(N(CH3)2)4*": [{"step": "Mo(N(CH3)2)4* → Mo(N(CH3)2)3* + N(CH3)2*", "values": "as above"}, {"step": "Mo(N(CH3)2)4* → Mo(CH3NCH2)(N(CH3)2)3* + H*", "rev-vdW-DF2": [-1.2, 0.39, 10.0, 10.6, 10.9], "r²SCAN+rVV10": [-1.3, 0.44, 9.6, 10.2, 10.6], "optB88-vdW": [-1.07, 0.45, 9.4, 10.0, 10.5], "RPBE": [-1.12, 0.21, 11.9, 12.1, 12.3], "bonds_at_the_saddle": "C–H 1.51 Å", "log10_prefactor": 14.0}, {"step": "Mo(N(CH3)2)4* + O* → Mo(CH3NCH2)(N(CH3)2)3* + OH*", "rev-vdW-DF2": [-0.09, 1.25, 1.9, 3.9, 5.4], "r²SCAN+rVV10": [-0.13, 1.31, 1.2, 3.4, 4.9], "optB88-vdW": [0.04, 1.38, 0.5, 2.8, 4.4], "RPBE": [-0.01, 1.34, 0.9, 3.1, 4.7], "bonds_at_the_saddle": "C–H 1.48 Å, H–O 1.24 Å", "log10_prefactor": 14.9}, {"step": "Mo(N(CH3)2)4* → Mo(N(CH3)2)4(g)", "rev-vdW-DF2": [4.01, 4.01, -20.4, -13.1, -7.9], "r²SCAN+rVV10": [4.4, 4.4, -24.6, -16.5, -10.9], "optB88-vdW": [3.98, 3.98, -20.1, -12.8, -7.7], "RPBE": [0.48, 0.48, 13.0, 13.1, 13.1], "log10_prefactor": 22.2}], "N(CH3)2*": [{"step": "N(CH3)2* → CH3NCH2* + H*", "values": "as above"}, {"step": "N(CH3)2* + 2 OH* → HN(CH3)2* + OH* + O*", "note": "Its top isn't a converged saddle, but is held where a learned potential's was. No minimum was found for H2O2* and OOH*, whose pieces stand for it.", "rev-vdW-DF2": [-0.37, 5.82, -48.3, -37.5, -29.9], "r²SCAN+rVV10": [-0.35, 6.21, -52.4, -40.9, -32.8], "optB88-vdW": [-0.4, 5.85, -48.6, -37.8, -30.1], "RPBE": [-0.63, 5.45, -44.4, -34.3, -27.2], "log10_prefactor": 13.7}]}, "the_precursor_alone": {"about": "One dose and purge of the precursor on the clean face at 400 °C, in rev-vdW-DF2's simulation.", "gases_given_off_less_taken_up_per_nm2": {"H2(g)": 12, "Mo(N(CH3)2)4(g)": -1.0, "N2(g)": 0.11}, "left_on_each_nm2": {"N*": 3.9, "C2*": 3.8, "C*": 0.65}, "one_of_its_routes": "Mo(N(CH3)2)4(g) → Mo(s) + 12 H2(g) + 4 C2* + 4 N*", "steps": [{"step": "Mo(N(CH3)2)4(g) → Mo(N(CH3)2)4*", "values": "as above"}, {"step": "Mo(N(CH3)2)4* → Mo(N(CH3)2)3* + N(CH3)2*", "values": "as above"}, {"step": "Mo(N(CH3)2)3* → Mo(N(CH3)2)2* + N(CH3)2*", "values": "as above"}, {"step": "Mo(N(CH3)2)2* → Mo(CH3NCH2)(N(CH3)2)* + H*", "values": "as above"}, {"step": "Mo(CH3NCH2)(N(CH3)2)* → Mo(N(CH3)2)* + CH3NCH2*", "values": "as above"}, {"step": "Mo(N(CH3)2)* → Mo* + N(CH3)2*", "values": "as above"}, {"step": "N(CH3)2* → CH3NCH2* + H*", "times": "3", "values": "as above"}, {"step": "CH3NCH2* → CH3NCH* + H*", "times": "4", "values": "as above"}, {"step": "CH3NCH* → CH3N* + CH*", "times": "4", "values": "as above"}, {"step": "CH3N* → CH2N* + H*", "times": "4", "values": "as above"}, {"step": "CH2N* → HCN* + H*", "times": "4", "values": "as above"}, {"step": "HCN* → CN* + H*", "times": "4", "values": "as above"}, {"step": "CN* → C* + N*", "times": "4", "values": "as above"}, {"step": "CH* → C* + H*", "times": "4", "values": "as above"}, {"step": "2 C* → C2*", "times": "4", "rev-vdW-DF2": [-0.13, 1.65, -4.3, -1.3, 0.9], "r²SCAN+rVV10": [-0.1, 1.72, -5.0, -1.9, 0.4], "optB88-vdW": [-0.21, 1.57, -3.5, -0.6, 1.4], "RPBE": [-0.35, 1.39, -1.5, 1.1, 2.8], "bonds_at_the_saddle": "C–C 2.06 Å", "log10_prefactor": 13.2}, {"step": "2 H* → H2*, with no saddle by assumption", "times": "12", "values": "as above"}, {"step": "H2* → H2(g)", "times": "12", "values": "as above"}, {"step": "Mo* → Mo(s)", "values": "as above"}]}, "by_thermodynamics": {"about": "Each reactant's most favourable overall reaction by itself or with the film, whatever its rate, among the calculated solids and this network's gases, by rev-vdW-DF2's free energy at 300 °C.", "Mo(N(CH3)2)4": {"reaction": "23 Mo(s) + Mo(N(CH3)2)4(g) → 8 Mo2C(s) + 4 Mo2N(s) + 12 H2(g)", "electronic energy, and free energy at 200, 300 and 400 °C with each gas at 1 bar, in eV": {"rev-vdW-DF2": [-6.61, -15.47, -16.73, -18.03], "r²SCAN+rVV10": [-4.98, -13.84, -15.09, -16.4], "optB88-vdW": [-6.14, -14.99, -16.25, -17.55], "RPBE": [-2.38, -11.24, -12.49, -13.79]}, "agreement": "The functionals agree on the sign at 300 °C, where they differ by up to 4.24 eV, or 28% of its mean size."}, "H2O2": {"reaction": "Mo(s) + H2O2(g) → MoO2(s) + H2(g)", "electronic energy, and free energy at 200, 300 and 400 °C with each gas at 1 bar, in eV": {"rev-vdW-DF2": [-4.86, -4.71, -4.64, -4.57], "r²SCAN+rVV10": [-5.14, -4.99, -4.92, -4.85], "optB88-vdW": [-5.19, -5.03, -4.96, -4.9], "RPBE": [-3.96, -3.8, -3.73, -3.66]}, "agreement": "The functionals agree on the sign at 300 °C, where they differ by up to 1.23 eV, or 27% of its mean size."}}, "decomposition_in_the_gas": {"method": "Single points in Gaussian bases in our DFT code, on PBE0-D3(BJ) structures, for the single steps that a search with the learned potential OrbMol-v2 found likeliest. Saddles have transition-state theory's rates, and bonds that break without one a ceiling, from rejoining at every collision. The rates are for 10 Pa of the vapour in 100 Pa of N2, and are forward ones alone, so less is lost where the products rejoin. Surfaces, chains and routes of several steps aren't counted, and can be far faster. Against 5 measured rates of silanes' and aluminium alkyls' eliminations at high pressure, the rates were off by a mean factor of 18.1 in ωB97M-V, 19.8 in PBE0-D3(BJ) and 86.0 in r²SCAN-D4. As free-energy barriers, in ωB97M-V, 8 differences between them of over 0.2 eV (0.68 on average) were 29% off, and 100% had the right sign. So ωB97M-V missed our pass mark (tenfold, with differences under 50% off and 85% right in sign). No transition metal's rate was checked, nor the slowing at low pressure. These rates aren't in the simulation.", "Mo(N(CH3)2)4": {"fastest_at_400_°C": "Mo(N(CH3)2)4 → Mo(N(CH3)2)3(CH3N) + CH3", "log10 of a ceiling on the calculated channels' forward rate per second at 200, 300 and 400 °C": {"ωB97M-V": [-1.0, 2.5, 5.1], "PBE0-D3(BJ)": [0.7, 4.1, 6.2], "r²SCAN-D4": [4.8, 6.6, 6.8], "ωB97M(2)": [0.7, 4.1, 6.2]}}, "H2O2": {"fastest_at_400_°C": "H2O2 → 2 OH", "doubts": ["The total lacks H2O2 → H2 + O2, which has no rate but may be faster."], "log10 of a ceiling on the calculated channels' forward rate per second at 200, 300 and 400 °C": {"ωB97M-V": [-11.9, -8.1, -5.5], "PBE0-D3(BJ)": [-11.1, -7.5, -4.9], "r²SCAN-D4": [-10.5, -7.0, -4.5], "ωB97M(2)": [-12.1, -8.3, -5.6], "CCSD(T)": [-11.5, -7.8, -5.2]}}}}, "simulated_growth": {"about": "Simulated every 25 °C. Growth is the metal's atoms a nm² in the last cycle, and counts from 0.15. It's unlimited, as in chemical vapour deposition, if it's over 30 or if a dose of the precursor by itself still deposits over a quarter as much after 200 to 1,900 s of it, on the shared steps, which lack any traps or routes that this cycle's add. That deposit may then still be changing, by tenfold or more. What one reactant deposits otherwise is named at about that share, and etching is a net loss of the metal. Such rates assume an endless supply of gas. Self-limited growth needn't be saturated, since the cycle may clear the residues that stop a reactant by itself. A window is where growth is self-limited, the metal's share of the deposit is within 9 at.% of the film's, the precursor doesn't go on depositing with its residues, and no foreign solid is named. One is named only if it's favoured at the end of every dose (in unlimited growth, of the precursor's), among the elements and the incomplete set of compounds, nearly all binary, that were calculated. The face also has to hold over one atom a nm² of each of its foreign elements, even if only in whole ligands, so a solid may be favoured within a window too. Of several, the one that gains most for each of its atoms is named, though another may be more stable. All four functionals put every checked deposition from a halide, a carbonyl or RuO4 too far uphill, by about half of its enthalpy's mean size, so a lack of growth, or etching, may be false even where they agree.", "doubt": "The precursor's carbon has no sink in the model's main runs, so any that stays shuts the face, and limits the growth by assumption. A lack of deposition by the precursor alone, or a window's upper end, is therefore no sign that it's stable. In the other limit, if its carbon can also become graphite with no barrier, which may be too easy, the precursor alone first goes on depositing at 525 °C in rev-vdW-DF2. Only bare C atoms and chains become graphite, so any other fragments can jam the face, and delay that by over 100 K. Near or below the simulated amounts of O*, DFT's layers rebuild the face or react, so their saturation is unsure, and a real face may go on reacting.", "rev-vdW-DF2": {"outcomes": {"50 to 450 °C": "no growth of Mo, with solid MoO2 favoured", "475 to 500 °C": "no growth of Mo", "525 to 650 °C": "self-limited growth"}, "°C": [100, 150, 200, 250, 300, 350, 400], "Mo in a cycle": [0, 0, 0, 0, 0, 0, 0], "Mo from the precursor alone, with no sink for its carbon": [0, 0, 0, 0, 0, 0, 0], "Mo from the precursor alone, if its residues can form solids, and its carbon graphite, with no barrier": [0.0064, 0, 0, 0, 0, 0, 0], "C left in broken ligands by its first dose": [9.6, 9.5, 8.9, 8.9, 8.8, 8.6, 8.3], "at_400_°C_where_the_cycles_give_no_growth": {"left_on_each_nm2": {"O*": 15, "N*": 6.6, "MoO(N(CH3)2)*": 0.47}, "most_limiting_step": "The face is still slowly filling with C, of which the doses remove less than they bring."}}, "r²SCAN+rVV10": {"outcomes": {"50 to 500 °C": "no growth of Mo, with solid MoO2 favoured", "525 to 550 °C": "no growth of Mo", "575 to 650 °C": "self-limited growth"}, "°C": [100, 150, 200, 250, 300, 350, 400], "Mo in a cycle": [0, 0, 0, 0, 0, 0, 0], "Mo from the precursor alone, with no sink for its carbon": [0, 0, 0, 0, 0, 0, 0], "Mo from the precursor alone, if its residues can form solids, and its carbon graphite, with no barrier": [0, 0, 0, 0, 0, 0, 0], "C left in broken ligands by its first dose": [8.2, 11, 9.1, 8.9, 8.9, 8.8, 8.7], "at_400_°C_where_the_cycles_give_no_growth": {"left_on_each_nm2": {"O*": 15, "N*": 7.1, "MoO(N(CH3)2)*": 0.32}, "most_limiting_step": "The face is still slowly filling with C, of which the doses remove less than they bring."}}, "optB88-vdW": {"outcomes": {"50 to 475 °C": "no growth of Mo, with solid MoO2 favoured", "500 to 650 °C": "self-limited growth"}, "°C": [100, 150, 200, 250, 300, 350, 400], "Mo in a cycle": [0, 0, 0, 0, 0, 0, 0], "Mo from the precursor alone, with no sink for its carbon": [0, 0, 0, 0, 0, 0, 0], "Mo from the precursor alone, if its residues can form solids, and its carbon graphite, with no barrier": [0.027, 0, 0, 0, 0, 0, 0], "C left in broken ligands by its first dose": [10, 9.2, 8.9, 8.9, 8.8, 8.6, 8.1], "at_400_°C_where_the_cycles_give_no_growth": {"left_on_each_nm2": {"O*": 16, "N*": 6.5, "MoO(N(CH3)2)*": 0.5}, "most_limiting_step": "The face is still slowly filling with C, of which the doses remove less than they bring."}}, "RPBE": {"outcomes": {"50 to 550 °C": "no growth of Mo, with solid Mo4O11 favoured", "575 to 650 °C": "no growth of Mo"}, "°C": [100, 150, 200, 250, 300, 350, 400], "Mo in a cycle": [0, 0, 0, 0, 0, 0, 0], "Mo from the precursor alone, with no sink for its carbon": [0, 0, 0, 0, 0, 0, 0], "Mo from the precursor alone, if its residues can form solids, and its carbon graphite, with no barrier": [0, 0, 0, 0, 0, 0, 0], "C left in broken ligands by its first dose": [2.9, 2.5, 2.5, 2.6, 2.0, 1.5, 1.1], "at_400_°C_where_the_cycles_give_no_growth": {"left_on_each_nm2": {"O*": 14, "N*": 3.6}, "most_limiting_step": "The face is still slowly filling with N, of which the doses remove less than they bring."}}, "rev-vdW-DF2, if every adsorbate crowds every other": {"50 to 125 °C": "no growth of Mo, with solid MoO2 favoured", "150 to 275 °C": "no growth of Mo, with solid C favoured", "300 to 650 °C": "no growth of Mo, with solid MoO2 favoured"}}, "one_simulated_cycle": {"about": "Cycle 18 of rev-vdW-DF2's simulation at 525 °C, on each nm². Only the largest amounts are given.", "doses": [{"dose": "Mo(N(CH3)2)4", "gases_given_off_less_taken_up": {"H2(g)": 2.3, "CO(g)": 0.83, "N2(g)": 0.38, "CO2(g)": 0.29, "Mo(N(CH3)2)4(g)": -0.2}, "left_after_its_purge": {"O*": 14, "N*": 6.9, "C*": 0.28, "C2*": 0.083}}, {"dose": "H2O2", "gases_given_off_less_taken_up": {"H2O2(g)": -6500, "O2(g)": 6300, "H2(g)": 6200, "H2O(g)": 300, "CO2(g)": 0.44, "N2(g)": 0.0052}, "left_after_its_purge": {"O*": 15, "N*": 6.9}}]}, "simulated_window_up_to_400_°C": {"rev-vdW-DF2": "none", "r²SCAN+rVV10": "none", "optB88-vdW": "none", "RPBE": "none", "agreement": "No functional has one.", "rev-vdW-DF2, if every adsorbate crowds every other": "none", "solids_within_a_cycle": "At 525 °C rev-vdW-DF2 favours solid MoO2 after H2O2, by 1.38 eV an atom. The model keeps such atoms on top, for another dose to remove, so a real film may be less pure, or that solid."}}